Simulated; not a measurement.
{"formula": "Pd3Tl", "space_group": "I4/mmm", "property": "Bader charges", "method": {"name": "r²SCAN, with Bader's analysis of the density", "program": "our DFT code", "known_error": "In our tests on over 100 crystals, our DFT code's and VASP's mean charges of an element differed by 0.01 e in the median, and by about 0.3 e at most, in perchlorates, where our DFT code's match a calculation with all the electrons."}, "notes": ["A Bader charge is not an oxidation state: in a salt it's usually smaller, and in an alloy it also counts how the atoms share the space.", "Our own script averages the atoms' charges, and gives any maximum of the density on a bond between two like atoms of a non-metal or metalloid to those atoms.", "Electrons between the atoms, as in an electride, count as an atom's unless the density has a maximum there.", "The values leave out spin–orbit coupling."], "structure": {"cell": {"a": 4.137, "c": 15.452}, "sites": [["Pd", "4c", 0, 0.5, 0], ["Pd", "4d", 0, 0.5, 0.25], ["Pd", "4e", 0, 0, 0.1257], ["Tl", "4e", 0, 0, 0.3746]], "relaxed_in": "r²SCAN", "starting_structure": "a calculated one from the Materials Project"}, "values": {"mean_charges_e": {"Pd": -0.15, "Tl": 0.45}, "mean_basin_volumes_Å3": {"Pd": 16.3, "Tl": 17.3}}, "ground_state": {"method": "r²SCAN", "program": "our DFT code", "energy_above_hull_meV_per_atom": 0, "magnetic_order": "none"}, "run_times": {"this_property": ["Our DFT code, r²SCAN single point with Bader charges (8 atoms, 800 k-points): 20 s on 4 vCPUs (AMD EPYC)."]}}